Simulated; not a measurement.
{"formula": "Ti3CrIr12", "space_group": "P4/mmm", "property": "Mössbauer parameters", "of": {"nucleus": "193Ir"}, "method": {"name": "r²SCAN", "program": "dft", "known_error": "These runs use the DFT code's usual PAW data, as the ground state did."}, "notes": ["The hyperfine field rests on the calculated magnetic order, leaves out its orbital and dipolar parts, which can be as large, and isn't given as a value. It has hardly been tested at this nucleus, and may be several times off.", "Spin–orbit coupling is left out, which can move the gradients at and beside Ir. In our tests it moved some heavy elements' by next to nothing, and Bi's in Bi₂Se₃ by over half.", "The gradients are those of the magnetic state, whose order, uneven filling of the orbitals or slight distortion can give a site a gradient or an asymmetry that the structure's symmetry forbids.", "The remaining notes are on the crystal's structure and ground state.", "r²SCAN puts the magnetic metals Cr, Fe and Co too low in energy beside many of their compounds, so one that has been made can seem unstable, most of all where that element is among its competing phases.", "r²SCAN can give a metal moments that are too large, or that the real one lacks, and can choose the wrong order."], "caution": "Some of these results are doubtful; see the notes after them.", "values": {"sites": {"Ir1": {"isomer_shift_mm_per_s": 0.72, "quadrupole_splitting_mm_per_s": -0.69, "Vzz_1e21_V_per_m2": -4.47, "asymmetry": 0, "Vzz_axis": "along c", "contact_hyperfine_field_T": null}, "Ir2": {"isomer_shift_mm_per_s": 0.72, "quadrupole_splitting_mm_per_s": -0.34, "Vzz_1e21_V_per_m2": -2.18, "asymmetry": 0, "Vzz_axis": "along c", "contact_hyperfine_field_T": null}, "Ir3": {"isomer_shift_mm_per_s": 0.73, "quadrupole_splitting_mm_per_s": -0.81, "Vzz_1e21_V_per_m2": -5.28, "asymmetry": 0, "Vzz_axis": "along c", "contact_hyperfine_field_T": null}, "Ir4": {"isomer_shift_mm_per_s": 0.77, "quadrupole_splitting_mm_per_s": -0.56, "Vzz_1e21_V_per_m2": -3.57, "asymmetry": 0.35, "Vzz_axis": "at right angles to c", "contact_hyperfine_field_T": null}, "Ir5": {"isomer_shift_mm_per_s": 0.66, "quadrupole_splitting_mm_per_s": -0.6, "Vzz_1e21_V_per_m2": -3.88, "asymmetry": 0.03, "Vzz_axis": "at right angles to c", "contact_hyperfine_field_T": null}}, "mean_isomer_shift_mm_per_s": 0.72}, "structure": {"cell": {"a": 3.837, "c": 15.371}, "sites": [["Ti", "1a", 0, 0, 0], ["Ti", "2g", 0, 0, 0.2491], ["Cr", "1b", 0, 0, 0.5], ["Ir", "1c", 0.5, 0.5, 0], ["Ir", "1d", 0.5, 0.5, 0.5], ["Ir", "2h", 0.5, 0.5, 0.252], ["Ir", "4i", 0, 0.5, 0.1261], ["Ir", "4i", 0, 0.5, 0.3785]], "relaxed_in": "r²SCAN", "starting_structure": "a calculated one from the Alexandria database"}, "ground_state": {"method": "r²SCAN", "program": "dft", "energy_above_hull_meV_per_atom": 5, "magnetic_order": "antiferromagnetic", "kind_of_order_is_decided_in_this_method": false}, "notes_on_the_results": {"notes": ["The parameters are for atoms at rest. Velocities are for the γ ray of 73 keV. The splitting has the sign of eQVzz, for the ground level's tabulated quadrupole moment Q of +751 mb (Stone, IAEA, INDC(NDS)-0833, 2021). A site's number counts its element's sites in the structure's order.", "At Ir1 the calculation gives a contact hyperfine field of zero.", "At Ir2, a coarser mesh of k-points changes the quadrupole splitting by 0.04 mm/s.", "At Ir2 the calculation gives a contact hyperfine field of size 39.2 T.", "At Ir3 the calculation gives a contact hyperfine field of size 5.6 T.", "At Ir4, a coarser mesh of k-points changes the quadrupole splitting by 0.04 mm/s.", "At Ir4 the calculation gives a contact hyperfine field of size 0.2 T.", "At Ir5, a coarser mesh of k-points changes the quadrupole splitting by 0.04 mm/s.", "At Ir5 the calculation gives a contact hyperfine field of size 21.7 T.", "By Löwdin's projections in the DFT code, Ir1's d orbitals hold 7.92 electrons, and dxy + dx²−y² − (dxz + dyz)/2 − dz² is +0.08, with z along the axis of Vzz; Ir3's d orbitals hold 7.91 electrons, and dxy + dx²−y² − (dxz + dyz)/2 − dz² is +0.08, with z along the axis of Vzz; Ir5's d orbitals hold 7.89 electrons, and dxy + dx²−y² − (dxz + dyz)/2 − dz² is +0.07, with z along the axis of Vzz. These counts move charge from anions to cations, so they compare only between sites with like neighbours, and to about 0.03 electron. A positive imbalance makes Vzz more positive, but uneven p orbitals, which aren't counted, often outweigh it.", "The isomer shift is against Ir metal, from the density at the nucleus by a straight line that is fitted to the measured shifts of 7 sites. So few sites make the known error itself unsure, and five of them are complex ions, which we calculated in salts of our own choice.", "The remaining notes are on the crystal's structure and ground state.", "The magnetic order is undecided, since the lowest states are too close to rank with confidence."]}, "run_times": {"this_property": ["r²SCAN single point with electric field gradients (32 atoms, 242 k-points, spin-polarised): 5.2 min on 16 vCPUs (Intel Xeon).", "r²SCAN single point with electric field gradients on a coarser k-mesh as a check (32 atoms, 128 k-points, spin-polarised): 1.8 min on 16 vCPUs (Intel Xeon).", "r²SCAN single point (32 atoms, 576 k-points, spin-polarised): 10 min on 16 vCPUs (Intel Xeon).", "Together these used 4.6 vCPU-hours."]}}